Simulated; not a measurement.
{"material": "Y2Au2Sn", "space_group": "P4_2/mnm (136)", "method": "Plane-wave PAW DFT in our DFT code, on a perfect, fully ordered crystal, which may really be disordered, or stable only at another pressure or temperature. The main method, r²SCAN, relaxed it at 0 K within its space group, and searched its primitive cell for a lower electronic or magnetic state. Its Fermi surface is in r²SCAN, PBEsol, LAK (the meta-GGA of Lebeda, Aschebrock and Kümmel), HSE06 and r²SCAN with spin–orbit coupling, all from that structure and any moments, with no further search. Spin–orbit coupling is left out unless it's named. The interpolated bands were cut into sheets at a row of energies, for a thermal mean at 295 K, and Chambers's formula was summed over the electrons' semiclassical orbits on them, without magnetic breakdown. Except in any section on phonons, the scattering isn't calculated. Every state is assumed to have either the same mean free path λ or the same relaxation time, whose size then cancels from the weak-field Hall coefficient. In r²SCAN, PBEsol, LAK, HSE06 and r²SCAN with spin–orbit coupling the sheets are the program's coarser ones, since the run with the usual ones failed. The Hall tensors for assumed scattering in r²SCAN, PBEsol, LAK, HSE06 and r²SCAN with spin–orbit coupling, at 295 K, and any bands' parts of them, come instead from further runs, in which our own code summed the weak-field limit of Chambers's formula over the sheets' triangles, with no orbits. Those sheets were cut at the usual accuracy.", "definitions": "The Hall tensor R is that of E = (R B) × J, and is negative for electrons. Its mean is a third of its trace. The Hall density is 1/|eR|, from that mean, and counts the carriers only for a single round pocket. ρλ is the resistivity times an equal path, and its mean is that of the mean conductivity. The Hall mobility is the size of the mean R over the mean resistivity, so in an anisotropic metal it mixes directions. It's left out where the anisotropy is extreme, or puts it above the mobility for every choice of axes. The ballistic conductance is per area of the named plane. x lies along a, y in the plane of a and b, and z at right angles to both.", "tests": "Our tests, as shares of a Hall tensor's largest component (or of 0.5e-10 m³/C, if that is more), for assumed scattering: in the main method, finer meshes and sheets moved about 4,000 metals' tensors at 0 K by a median 0.3%, about one in 100 by over 10%, and the worst by 56%. Our own sum over the triangles stands in for the orbits where the usual sheets failed, where ρλ differs over tenfold between directions, or where the tensors at 0 and 295 K lie very far apart. In PBEsol, VASP with BoltzTraP2 repeated 131 cells of up to 8 atoms within a median 2.5% for equal paths and 5% for equal times, though a tenth were over about 20% off, and the worst 73%. The finer settings moved the mean transverse magnetoresistance at 100 T nm by a median 0.3% of itself and up to 20%, where it's over 0.001%. HSE06's k-mesh is twice as coarse as the others', and neither it nor the phonons' meshes were tested.", "lab_check": "Our Hall coefficients missed their lab check, which was fixed beforehand for equal paths. In 15 nonmagnetic compounds at room temperature, two of them silicides and none an aluminide, the main method's differed from the measured ones by a median 59%, with one sign wrong, and 5 of 14 elements' signs were wrong too. For equal times the compounds' differed by 57%, with no sign wrong. With the phonons' own scattering they differed by 39%, with no sign wrong, in the 14 that gave a value. Most of the measurements are of films or were read off figures, and three doubtful ones were left out. Other studies of three of our worst misses, which we looked for only afterwards, differ from those used by up to tenfold and lie nearer to ours, so these figures may overstate our errors up to twofold.", "doubts": ["Some of these results are doubtful; see the notes after them."], "with_the_phonons'_scattering": "Its phonons weren't calculated, so its stability is unchecked too.", "Hall_coefficient_at_295_K_for_assumed_scattering_1e-10_m3_C": {"r²SCAN": {"equal_mean_free_paths": {"field along a": -5.15, "field along c": 2.85, "mean": -2.48}, "equal_relaxation_times": {"field along a": -2.94, "field along c": 3.61, "mean": -0.752}}, "PBEsol": {"equal_mean_free_paths": {"field along a": -3.1, "field along c": 1.5, "mean": -1.56}, "equal_relaxation_times": {"field along a": -2.61, "field along c": 2.83, "mean": -0.795}}, "LAK": {"equal_mean_free_paths": {"field along a": -6.22, "field along c": 5.03, "mean": -2.47}, "equal_relaxation_times": {"field along a": -3.2, "field along c": 3.89, "mean": -0.836}}, "HSE06": {"equal_mean_free_paths": {"field along a": -6.78, "field along c": 4.52, "mean": -3.01}, "equal_relaxation_times": {"field along a": -3.14, "field along c": 5.56, "mean": -0.236}}, "r²SCAN with spin–orbit coupling": {"equal_mean_free_paths": {"field along a": -7.41, "field along c": 4.49, "mean": -3.44}, "equal_relaxation_times": {"field along a": -4.16, "field along c": 5.74, "mean": -0.862}}}, "its_mean_for_equal_paths": {"sign": "All 5 methods with a value have it negative, though they share that assumption.", "range_across_methods_1e-10_m3_C": 1.88, "as_percent_of_their_mean_size": 73.0}, "from_that_mean": {"r²SCAN": {"sign": "as of electrons", "Hall_density_1e22_per_cm3": 2.52, "Hall_density_per_atom": 0.587, "Hall_mobility_for_each_nm_of_path_cm2_V_s": 0.919}, "PBEsol": {"sign": "as of electrons", "Hall_density_1e22_per_cm3": 3.99, "Hall_density_per_atom": 0.932, "Hall_mobility_for_each_nm_of_path_cm2_V_s": 0.607}, "LAK": {"sign": "as of electrons", "Hall_density_1e22_per_cm3": 2.52, "Hall_density_per_atom": 0.589, "Hall_mobility_for_each_nm_of_path_cm2_V_s": 0.917}, "HSE06": {"sign": "as of electrons", "Hall_density_1e22_per_cm3": 2.07, "Hall_density_per_atom": 0.483, "Hall_mobility_for_each_nm_of_path_cm2_V_s": 1.05}, "r²SCAN with spin–orbit coupling": {"sign": "as of electrons", "Hall_density_1e22_per_cm3": 1.81, "Hall_density_per_atom": 0.423, "Hall_mobility_for_each_nm_of_path_cm2_V_s": 1.14}}, "by_band_in_r²SCAN_for_equal_paths": {"about": "The bands near the Fermi level, upwards in energy, but for those with next to no part. Two that a screw axis sticks together on a face of the zone count as one.", "bands": [{"percent_of_the_conductivity": 6.2, "part_of_the_mean_Hall_coefficient_1e-10_m3_C": 3.16}, {"percent_of_the_conductivity": 32.4, "part_of_the_mean_Hall_coefficient_1e-10_m3_C": 8.18}, {"percent_of_the_conductivity": 61.4, "part_of_the_mean_Hall_coefficient_1e-10_m3_C": -13.8}]}, "magnetoresistance": {"about": "The rise of the resistivity in a field, in % and to no finer than 0.001, for equal paths. It depends only on the field times the path. A mean is over fields and currents along x, y and z. These values have no lab check.", "transverse_mean": {"r²SCAN": {"100 T nm": 4.1, "1000 T nm": 76.0}, "PBEsol": {"100 T nm": 4.2, "1000 T nm": 79.0}, "LAK": {"100 T nm": 4.0, "1000 T nm": 72.0}, "HSE06": {"100 T nm": 3.7, "1000 T nm": 73.0}, "r²SCAN with spin–orbit coupling": {"100 T nm": 3.0, "1000 T nm": 69.0}}, "longitudinal_mean": {"r²SCAN": {"100 T nm": 1.4, "1000 T nm": 15.0}, "PBEsol": {"100 T nm": 1.5, "1000 T nm": 17.0}, "LAK": {"100 T nm": 1.4, "1000 T nm": 15.0}, "HSE06": {"100 T nm": 1.2, "1000 T nm": 13.0}, "r²SCAN with spin–orbit coupling": {"100 T nm": 0.98, "1000 T nm": 11.0}}, "in_r²SCAN_at_100_T_nm": {"field along x": {"current along x": 1.8, "current along y": 3.2, "current along z": 7.9}, "field along y": {"current along x": 3.2, "current along y": 1.8, "current along z": 7.9}, "field along z": {"current along x": 1.3, "current along y": 1.3, "current along z": 0.68}}}, "Fermi_surface": {"r²SCAN": {"rho_lambda_1e-16_ohm_m2": {"along a": 41.3, "along c": 15.9, "mean": 27.0}, "mean_speed_1e5_m_s": 5.87, "ballistic_conductance_1e15_S_m2": {"(001)": 0.368, "(100)": 0.199, "(110)": 0.2, "(101)": 0.321, "(111)": 0.297}}, "PBEsol": {"rho_lambda_1e-16_ohm_m2": {"along a": 39.4, "along c": 15.2, "mean": 25.8}, "mean_speed_1e5_m_s": 5.34, "ballistic_conductance_1e15_S_m2": {"(001)": 0.388, "(100)": 0.211, "(110)": 0.21, "(101)": 0.336, "(111)": 0.31}}, "LAK": {"rho_lambda_1e-16_ohm_m2": {"along a": 42.4, "along c": 15.6, "mean": 27.0}, "mean_speed_1e5_m_s": 6.01, "ballistic_conductance_1e15_S_m2": {"(001)": 0.373, "(100)": 0.195, "(110)": 0.197, "(101)": 0.324, "(111)": 0.299}}, "HSE06": {"rho_lambda_1e-16_ohm_m2": {"along a": 43.8, "along c": 16.9, "mean": 28.6}, "mean_speed_1e5_m_s": 6.65, "ballistic_conductance_1e15_S_m2": {"(001)": 0.346, "(100)": 0.187, "(110)": 0.188, "(101)": 0.303, "(111)": 0.281}}, "r²SCAN with spin–orbit coupling": {"rho_lambda_1e-16_ohm_m2": {"along a": 44.2, "along c": 18.4, "mean": 30.2}, "mean_speed_1e5_m_s": 5.31, "ballistic_conductance_1e15_S_m2": {"(001)": 0.322, "(100)": 0.181, "(110)": 0.183, "(101)": 0.284, "(111)": 0.266}}}, "at_0_K": {"Hall_coefficient_1e-10_m3_C": {"r²SCAN": {"equal_mean_free_paths": {"field along a": -7.98, "field along c": 0.496, "mean": -5.15}, "equal_relaxation_times": {"field along a": -3.09, "field along c": 3.44, "mean": -0.915}}}, "largest_change_of_a_component_with_finer_meshes_and_sheets_in_r²SCAN": {"equal_mean_free_paths": {"1e-10_m3_C": 0.049, "percent_of_the_largest_component": 0.6}, "equal_relaxation_times": {"1e-10_m3_C": 0.041, "percent_of_the_largest_component": 1.2}}}, "copper_calculated_likewise": {"Hall_coefficient_at_295_K_1e-10_m3_C": {"with_the_phonons'_scattering": {"r²SCAN": -0.399, "PBEsol": -0.389, "RPBE": -0.477}, "equal_mean_free_paths": {"r²SCAN": -0.357, "PBEsol": -0.358, "LAK": -0.35, "HSE06": -0.375}, "equal_relaxation_times": {"r²SCAN": -0.452, "PBEsol": -0.453, "LAK": -0.444, "HSE06": -0.472}}, "transverse_magnetoresistance_at_100_T_nm_percent": {"r²SCAN": 0.027, "PBEsol": 0.027, "LAK": 0.027, "HSE06": 0.028}}, "structure_in_r²SCAN": {"conventional_cell": {"lengths_A": [7.8743, 7.8743, 7.5279], "angles_deg": [90.0, 90.0, 90.0]}, "primitive_vectors_A": [[7.8743, 0.0, 0.0], [0.0, 7.8743, 0.0], [0.0, 0.0, 7.5279]], "fractional_sites": [["Y", 0.1599, 0.1599, 0.0], ["Y", 0.8401, 0.8401, 0.0], ["Y", 0.3401, 0.6599, 0.5], ["Y", 0.6599, 0.3401, 0.5], ["Y", 0.3182, 0.6818, 0.0], ["Y", 0.6818, 0.3182, 0.0], ["Y", 0.8182, 0.8182, 0.5], ["Y", 0.1818, 0.1818, 0.5], ["Au", 0.3729, 0.3729, 0.226], ["Au", 0.6271, 0.6271, 0.226], ["Au", 0.1271, 0.8729, 0.726], ["Au", 0.8729, 0.1271, 0.726], ["Au", 0.1271, 0.8729, 0.274], ["Au", 0.8729, 0.1271, 0.274], ["Au", 0.3729, 0.3729, 0.774], ["Au", 0.6271, 0.6271, 0.774], ["Sn", 0.0, 0.5, 0.25], ["Sn", 0.0, 0.5, 0.75], ["Sn", 0.5, 0.0, 0.25], ["Sn", 0.5, 0.0, 0.75]]}, "notes_on_the_results": {"doubts": ["In r²SCAN its bands' parts of the mean Hall coefficient for equal paths nearly cancel, so unequal scattering could change even its sign.", "In r²SCAN its ρλ differs 2.6-fold between directions, so a polycrystal's Hall coefficient can lie far from this mean."]}, "run_times": ["r²SCAN relaxation of the crystal, with a search for lower electronic states, in our DFT code (20 atoms): 218 s on 32 vCPUs (Intel Xeon).", "r²SCAN Fermi sheets at 295 K, with their orbits in a magnetic field, in our DFT code, in which at least one calculation stopped for want of memory: 237 s on 16 vCPUs (AMD EPYC).", "r²SCAN Fermi sheets at 295 K, with their orbits in a magnetic field, in our DFT code (20 atoms): 152 s on 16 vCPUs (AMD EPYC).", "r²SCAN Fermi sheets at 0 K, with their orbits in a magnetic field, in our DFT code, 2 runs (20 atoms): 97 to 117 s each on 16 vCPUs (AMD EPYC, Intel Xeon).", "PBEsol Fermi sheets at 295 K, with their orbits in a magnetic field, in our DFT code, in which at least one calculation stopped for want of memory: 456 s on 16 vCPUs (Intel Xeon).", "PBEsol Fermi sheets at 295 K, with their orbits in a magnetic field, in our DFT code (20 atoms): 149 s on 16 vCPUs (AMD EPYC).", "LAK Fermi sheets at 295 K, with their orbits in a magnetic field, in our DFT code, in which at least one calculation stopped for want of memory: 374 s on 16 vCPUs (Intel Xeon).", "LAK Fermi sheets at 295 K, with their orbits in a magnetic field, in our DFT code (20 atoms): 274 s on 16 vCPUs (Intel Xeon).", "HSE06 Fermi sheets at 295 K, with their orbits in a magnetic field, in our DFT code, in which at least one calculation stopped for want of memory: 652 s on 16 vCPUs (Intel Xeon).", "HSE06 Fermi sheets at 295 K, with their orbits in a magnetic field, in our DFT code (20 atoms): 114 s on 16 vCPUs (Intel Xeon).", "r²SCAN with spin–orbit coupling Fermi sheets at 295 K, with their orbits in a magnetic field, in our DFT code, in which at least one calculation stopped for want of memory: 608 s on 16 vCPUs (Intel Xeon).", "r²SCAN with spin–orbit coupling Fermi sheets at 295 K, with their orbits in a magnetic field, in our DFT code (20 atoms): 255 s on 16 vCPUs (Intel Xeon).", "r²SCAN Fermi sheets at 295 K, for the sum over their triangles, in our DFT code (20 atoms): 712 s on 16 vCPUs (Intel Xeon).", "PBEsol Fermi sheets at 295 K, for the sum over their triangles, in our DFT code (20 atoms): 606 s on 16 vCPUs (Intel Xeon).", "LAK Fermi sheets at 295 K, for the sum over their triangles, in our DFT code (20 atoms): 549 s on 16 vCPUs (AMD EPYC).", "HSE06 Fermi sheets at 295 K, for the sum over their triangles, in our DFT code (20 atoms): 476 s on 16 vCPUs (AMD EPYC).", "r²SCAN with spin–orbit coupling Fermi sheets at 295 K, for the sum over their triangles, in our DFT code, in which at least one calculation stopped for want of memory: 407 s on 16 vCPUs (Intel Xeon).", "r²SCAN with spin–orbit coupling Fermi sheets at 295 K, for the sum over their triangles, in our DFT code (20 atoms): 975 s on 32 vCPUs (AMD EPYC)."]}